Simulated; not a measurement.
{"subject": "Segregation of Si in place of Co to the coincidence interface of Si-terminated CoSi2(111) with Ta-terminated WC-type TaN(0001)", "series": ["Guests in place of Co at the coincidence interface of Si-terminated CoSi2(111) with Ta-terminated WC-type TaN(0001), in which the guest changes", "Si in place of Co at the interfaces of CoSi2 (fluorite), in which the other material or the faces that meet changes"], "method": "Plane-wave PAW r²SCAN, at a cutoff of 510 eV, with no spin–orbit coupling, zero-point energy or entropy. The periodic cell has 189 sites and one guest for every 0.86 nm² of the interface, 9.9 Å from its images. Its size is fixed, and its second interface, whose atoms are held, is 15.5 Å away across the CoSi2. The learned potential PET-MAD proposed forms at the interface from 50 starts. r²SCAN relaxed 7 of those forms, mostly the likeliest to be lowest. The perfect crystal, in a cell of 96 sites, was searched likewise. A guest beside a vacancy wasn't tried, and a large one may lie lower there. Nor was it tried on the sites of the TaN or inside that, where it may lie lower. Relaxations ran to 0.015 eV/Å, looser than the program's default, on 4 k-points with a Gaussian smearing of 0.25 eV. Each energy is a single point on 24 k-points, at a smearing of 0.15 eV, with a search for lower electronic states, extrapolated to no smearing. In those the program solves a few k-points and interpolates to the rest, which isn't its default, and the search's trials take a coarser mesh. The other cells' meshes are about as dense. The other methods are such single points on r²SCAN's lowest structures, scaled to their own volume of CoSi2: PBEsol (480 eV, lengths × 0.9993) and RPBE (480 eV, lengths × 1.0144). Neighbours are an element's atoms up to 1.25 times as far as its nearest. A segregation energy is a form's energy less that of the guest's lowest form in the perfect crystal, so a negative one means that the interface binds it. Whether the guest would dissolve or precipitate isn't tested.", "known_errors": "In our tests on 6 cases at interfaces, twice the area moved the lowest segregation energy by 0.04 eV on average (8% of the mean size, and at most 0.11 eV), and the change in the work of separation by 0.07 eV on average (8% of the mean size, and at most 0.18 eV). Harder searches on other potentials found a form over 0.05 eV lower, in the bulk or at the interface, in none of 20 random cases, and on the faces in 4 of 20. None of those tests had a compound wire or SiO2. ", "lab_check": "Too few measurements could be compared to pass or fail our segregation energies at interfaces. Against the only one, a loosely measured enthalpy at Al's interface with Al₂O₃, r²SCAN bound the guest too weakly, by 57% of the measured size.", "clean_interface": {"method": "r²SCAN", "surface_cells_of_wire_and_partner": [7, 12], "angle_between_their_shortest_lattice_vectors_deg": 10.9, "wire_strain_percent": 0, "partner_principal_strains_percent": [-2.2, -2.2], "wire_thickness_A": 15.5, "partner_thickness_A": 11.0, "wire_atoms_in_a_full_layer": 21, "wire_atoms_added_at_the_interface": 0, "wires_outer_layers": [{"atoms": 21, "spacing_from_the_partners_first_layer_A": 2.78}], "pairs_across_the_interface": {"Co-N": {"shortest_A": 3.96}, "Co-Ta": {"shortest_A": 2.75, "within_3.55_A": {"pairs_per_nm2": 21.0, "mean_A": 3.06}}, "Si-N": {"shortest_A": 3.57}, "Si-Ta": {"shortest_A": 2.42, "within_3.37_A": {"pairs_per_nm2": 25.7, "mean_A": 2.79}}}, "a_layer_of_the_wire": "It has 3 planes, over which its values are means. The outermost plane is 2.15 Å from the partner's first layer.", "work_of_separation_J_m2": 3.88, "work_of_parting_one_layer_within_the_wire_J_m2": 2.96, "found_by": "learned potentials' searches over translations and the number of the wire's formula units, with the lowest forms relaxed in r²SCAN. The orientation and termination were chosen, and the interface was kept sharp."}, "in_the_perfect_crystal": [{"form": "in place of Co", "r²SCAN": {"site_without_the_guest": {"neighbours": "8 Si at a mean 2.30 Å", "Voronoi_volume_A3": 10.6}, "guest_to_neighbours_A": {"Si": [2.45, 2.45, 2.45, 2.45, 2.45, 2.45, 2.45, 2.45]}, "guest_Voronoi_volume_A3": 12.7, "largest_move_of_the_host_A": 0.15, "guest_Bader_charge_e": -0.8}}], "at_the_interface": [{"form": "in place of Co, 0.9 Å from the plane", "such_places_per_nm2": 1.17, "r²SCAN": {"site_without_the_guest": {"neighbours": "7 Si at a mean 2.36 Å and 3 Ta at a mean 3.12 Å", "Voronoi_volume_A3": 12.4}, "guest_off_that_site_A": 0.64, "guest_to_neighbours_A": {"Si": [2.41, 2.43, 2.49, 2.54, 2.62], "Ta": [2.59, 2.64, 2.92]}, "guest_Voronoi_volume_A3": 14.6, "largest_move_of_the_host_A": 0.6, "guest_Bader_charge_e": -0.27, "segregation_energy_eV": -0.36}}, {"form": "in place of Co, 0.9 Å from the plane (the roomiest site)", "such_places_per_nm2": 1.17, "r²SCAN": {"site_without_the_guest": {"neighbours": "7 Si at a mean 2.39 Å and 3 Ta at a mean 3.03 Å", "Voronoi_volume_A3": 12.5}, "guest_off_that_site_A": 0.7, "guest_to_neighbours_A": {"Si": [2.4, 2.43, 2.48, 2.53, 2.69], "Ta": [2.58, 2.66, 2.85]}, "guest_Voronoi_volume_A3": 14.7, "largest_move_of_the_host_A": 0.8, "guest_Bader_charge_e": -0.27, "segregation_energy_eV": -0.36}}, {"form": "in place of Co, 0.9 Å from the plane", "such_places_per_nm2": 1.17, "r²SCAN": {"site_without_the_guest": {"neighbours": "7 Si at a mean 2.27 Å", "Voronoi_volume_A3": 11.2}, "guest_off_that_site_A": 1.23, "guest_to_neighbours_A": {"Si": [2.41, 2.47, 2.51, 2.53, 2.59], "Ta": [2.58, 2.65, 2.9]}, "guest_Voronoi_volume_A3": 14.7, "largest_move_of_the_host_A": 1.26, "guest_Bader_charge_e": -0.27, "segregation_energy_eV": -0.14}}, {"form": "in place of Co, 1.0 Å from the plane", "such_places_per_nm2": 1.17, "r²SCAN": {"site_without_the_guest": {"neighbours": "7 Si at a mean 2.34 Å and 3 Ta at a mean 3.02 Å", "Voronoi_volume_A3": 11.8}, "guest_off_that_site_A": 0.64, "guest_to_neighbours_A": {"Si": [2.41, 2.43, 2.45, 2.56, 2.57, 2.99], "Ta": [2.63, 2.64, 3.05]}, "guest_Voronoi_volume_A3": 14.5, "largest_move_of_the_host_A": 0.75, "guest_Bader_charge_e": -0.28, "segregation_energy_eV": 0.3}}, {"form": "in place of Co, 1.1 Å from the plane", "such_places_per_nm2": 1.17, "r²SCAN": {"site_without_the_guest": {"neighbours": "7 Si at a mean 2.32 Å and 3 Ta at a mean 3.08 Å", "Voronoi_volume_A3": 11.5}, "guest_off_that_site_A": 0.67, "guest_to_neighbours_A": {"Si": [2.42, 2.45, 2.47, 2.49, 2.52], "Ta": [2.61, 2.71, 3.23]}, "guest_Voronoi_volume_A3": 14.4, "largest_move_of_the_host_A": 0.87, "guest_Bader_charge_e": -0.46, "segregation_energy_eV": 0.46}}, {"form": "in place of Co, 1.9 Å from the plane (the tightest site)", "such_places_per_nm2": 1.17, "r²SCAN": {"site_without_the_guest": {"neighbours": "7 Si at a mean 2.23 Å and 1 Ta at a mean 2.94 Å", "Voronoi_volume_A3": 10.5}, "guest_off_that_site_A": 0.39, "guest_to_neighbours_A": {"Si": [2.36, 2.38, 2.38, 2.44, 2.45, 2.47, 2.5], "Ta": [2.77]}, "guest_Voronoi_volume_A3": 13.1, "largest_move_of_the_host_A": 0.65, "guest_Bader_charge_e": -0.77, "segregation_energy_eV": 0.5}}], "lowest_form": {"segregation_energy_eV": {"r²SCAN": -0.36, "PBEsol": -0.54, "RPBE": -0.45}, "agreement": "The methods agree on the sign. In r²SCAN, PBEsol and RPBE the interface binds the guest. They span 0.18 eV, or 33% of the largest."}, "cohesion": {"method": "The cell is parted between its two materials by 13 Å of vacuum, with a dipole correction, and relaxed. The change in the work of separation is the guest's energy on the faces less that in its lowest form at the interface (Rice and Wang's measure), so a positive one strengthens it and a negative one embrittles it. This is ideal brittle parting, with no plasticity, and it matters only as far as the guest gathers there. r²SCAN relaxed 6 of the potential's forms on the faces. The two materials stay joined at the cell's second interface.", "lab_check": "This sort missed its lab check, of the sign of a guest's effect on adhesion. With the guest in the lowest form that counted on either face, r²SCAN (in some cases r²SCAN+rVV10) had the right sign in 12 of 13 cases where it lowers a measured adhesion, and in 6 of 11 where it raises one (3 of 11 before we found values on oxides' faces unsound, and stopped counting them). With the guest kept on the wire's face those were 9 of 13 and 9 of 11. Most of the measurements are loose, and a bare face can be far more reactive than a real one.", "with_the_guest_on_the_face_of_the_wire": {"form": "in place of Co, 0.2 Å beneath the outermost plane of the face of CoSi2", "r²SCAN": {"site_without_the_guest": {"neighbours": "7 Si at a mean 2.28 Å"}, "guest_off_that_site_A": 0.43, "guest_to_neighbours_A": {"Si": [2.4, 2.4, 2.4, 2.53, 2.53, 2.53, 2.73]}, "largest_move_of_the_host_A": 0.26, "guest_Bader_charge_e": -0.44, "change_in_work_function_eV": -0.25, "segregation_energy_eV": -1.42}, "change_in_work_of_separation_eV_per_guest": {"r²SCAN": -1.06, "PBEsol": -0.82, "RPBE": -0.78}, "at_this_coverage": {"r²SCAN": {"J_m2": -0.2, "percent_of_the_clean_work": -5.1}}, "agreement": "The methods agree on the sign. In r²SCAN, PBEsol and RPBE it lowers the work of separation of the interface. They span 0.28 eV, or 26% of the largest."}, "with_the_guest_on_the_face_of_the_other_material": {"form": "1.9 Å beyond the outermost plane of the face of TaN, with one Co site left empty on the other face", "r²SCAN": {"site_without_the_guest": {"neighbours": "7 Si at a mean 2.28 Å"}, "guest_to_neighbours_A": {"Ta": [2.57, 2.57, 2.57], "N": [3.4]}, "largest_move_of_the_host_A": 0.13, "guest_Bader_charge_e": -0.71, "change_in_work_function_eV": -0.02, "segregation_energy_eV": -0.95}, "change_in_work_of_separation_eV_per_guest": {"r²SCAN": -0.58, "PBEsol": -0.16, "RPBE": -0.4}, "at_this_coverage": {"r²SCAN": {"J_m2": -0.11, "percent_of_the_clean_work": -2.8}}, "agreement": "The methods agree on the sign. In r²SCAN, PBEsol and RPBE it lowers the work of this parting, which isn't the easiest. They span 0.42 eV, or 72% of the largest."}, "notes_on_the_results": {"doubts": ["The clean CoSi2 parts more easily within itself, so this isn't where the joint would break, and its own atoms may also gain by staying on the other face."]}}, "structure": {"about": "The lowest form at the interface, relaxed in r²SCAN, in Å, from the guest outwards. The interface is normal to z.", "cell": [[9.396, 3.255, 0.0], [-7.517, 6.51, 0.0], [-0.164, 0.915, 26.537]], "atoms": "Si 0.00 0.00 0.00; Si 0.00 2.41 0.01; Si -1.82 -1.60 -0.19; Si 1.89 -1.62 -0.06; Si 1.84 0.77 -1.58; Ta 0.83 -1.17 2.16; Si -1.96 0.81 -1.53; Ta -0.08 1.47 2.20; Ta -1.96 -0.59 2.08; Si -0.14 -2.61 -1.64; Si -0.04 -0.40 -3.18; Ta 2.72 0.98 2.02; Co 1.89 2.95 -0.92; Co -2.02 2.94 -0.70; Co 3.63 -0.26 -0.52; Co -3.66 -0.39 -0.51; N 1.18 0.44 3.59; N -0.74 -1.72 3.53; Ta -1.05 -3.35 1.98; N -1.66 1.00 3.58; Ta -2.85 2.10 2.08; Co 1.77 -3.58 -1.03; Si 3.74 1.96 -0.14; Co -1.89 0.70 -3.76; Co -2.02 -3.72 -0.59; Co 1.82 0.67 -3.82; Si -0.06 4.03 -1.67; Si -4.04 1.87 -0.12; Ta 3.68 -1.69 1.97; Ta 1.79 3.65 2.00; Co -0.10 -2.54 -3.86; Si -1.94 2.91 -3.07; Ta 1.79 -3.85 1.92; Si 1.86 2.88 -3.17; N 2.12 -2.26 3.49; Si 3.68 -2.50 -1.63; N 0.24 3.17 3.53; Ta -0.99 4.21 1.99; Si 3.70 -0.36 -3.02; Si -3.77 -0.38 -3.01; Si -0.03 1.80 -4.63; N -3.55 -1.16 3.46; Si -1.95 -3.64 -3.08; Ta -4.76 -0.05 2.01; Ta 0.85 -1.18 4.97; Si 1.84 -3.64 -3.25; Si 1.83 -1.48 -4.66; Ta -0.08 1.55 5.00; Si -1.96 -1.45 -4.63; N 3.99 -0.09 3.43; N 3.06 2.61 3.48; Ta -1.98 -0.63 4.95; Co -0.05 3.96 -3.88; Si 5.43 -1.43 -0.19; N -2.58 3.72 3.49; Ta 2.74 1.00 4.94; Si 5.55 0.73 -1.52; Ta 5.56 0.49 1.81; N -4.47 1.56 3.47; Si -5.63 0.73 -1.64; Co 3.73 -2.50 -3.87; Ta -1.03 -3.35 4.92; Ta -2.91 2.09 4.95; Si 3.72 1.76 -4.62; Si -3.75 1.81 -4.62; Ta 3.68 -1.71 4.92; Ta 1.79 3.72 4.94; Si -1.89 0.69 -6.12; Si 1.87 0.68 -6.14; N 1.17 0.46 6.41; Ta -1.03 4.26 4.93; Si -0.03 -4.74 -4.65; N -0.73 -1.72 6.39; Si -0.01 -2.57 -6.17; N -1.66 1.00 6.40; Co 5.58 0.72 -3.78; Ta -4.79 -0.08 4.92; Co -5.63 0.68 -3.89; N 2.11 -2.26 6.39; Co -0.01 1.76 -6.91; N 0.23 3.18 6.41; Co -1.89 -1.48 -6.91; Si -0.01 3.94 -6.17; Co 1.87 -1.49 -6.93; N -3.55 -1.17 6.37; Ta 5.55 0.46 4.88; Si 5.60 -1.44 -4.64; N 3.98 -0.08 6.37; N 3.04 2.64 6.40; N 6.79 -0.62 3.42; Si -3.77 -2.56 -6.13; Si 3.75 -2.56 -6.17; Si -0.01 -0.41 -7.70; Si -7.48 1.85 -0.12; N -2.60 3.73 6.39; N -4.49 1.55 6.38; Ta 0.85 -1.17 7.83; Ta -5.73 2.63 4.91; Ta -0.09 1.55 7.86; Co -3.75 1.77 -6.90; Co 3.75 1.77 -6.91; Ta -1.98 -0.62 7.83; N -7.30 2.07 3.44; Ta 2.73 1.01 7.85; Co -0.01 -4.74 -6.92; Si -1.87 2.86 -7.66; Si -5.64 0.69 -6.18; Si 1.87 2.85 -7.69; Si 3.75 -0.40 -7.67; Si -3.76 -0.40 -7.69; Ta -1.04 -3.35 7.83; Ta -2.92 2.10 7.83; Si 1.88 -3.66 -7.67; Si -1.88 -3.65 -7.69; Ta 3.66 -1.71 7.85; Ta 1.78 3.72 7.89; Ta -1.04 4.26 7.85; Co 5.64 -1.47 -6.92; Ta -4.80 -0.07 7.83; N 6.79 -0.62 6.37; N 1.17 0.44 9.27; Si 0.05 1.73 -9.20; N -0.74 -1.72 9.23; N -1.65 1.00 9.24; Si -1.86 -1.50 -9.20; Si 1.90 -1.50 -9.21; Ta 5.53 0.46 7.81; N 2.10 -2.26 9.28; N 0.22 3.17 9.34; N -7.30 2.08 6.39; N -3.56 -1.15 9.23; Co 0.03 -0.43 -10.01; Ta -5.74 2.63 7.84; Si -3.73 1.74 -9.19; N 3.96 -0.08 9.28; Si 3.79 1.78 -9.20; N 3.03 2.64 9.33; N -2.60 3.74 9.29; Si 0.00 -4.77 -9.20; N -4.48 1.57 9.26; Co -1.82 2.82 -9.96; Co 1.91 2.83 -10.00; Co 3.79 -0.38 -9.97; Co -3.72 -0.42 -10.00; Ta 0.80 -1.24 10.68; Co 1.88 -3.70 -9.97; Co -1.85 -3.67 -10.01; Ta -0.10 1.51 10.74; Si 5.67 -1.49 -9.20; Si -1.84 0.66 -10.76; Ta -1.98 -0.62 10.74; Si 1.91 0.66 -10.76; Si 0.03 -2.60 -10.77; Ta 2.67 1.00 10.77; Ta -2.84 2.10 10.69; Ta -1.08 -3.32 10.73; Si 0.04 3.92 -10.76; N 6.76 -0.62 9.26; Si 3.79 -2.59 -10.55; Ta 3.65 -1.70 10.83; Ta -1.02 4.31 10.77; Si -3.73 -2.58 -10.77; Ta 1.78 3.72 10.99; Ta -4.77 -0.05 10.73; Ta 5.49 0.53 10.68; N -7.32 2.09 9.33; Si -5.60 0.65 -10.76; Si 0.10 -0.45 -12.24; Ta -5.71 2.60 10.77; Si -1.79 2.81 -12.21; Si 1.94 2.82 -12.24; Si 3.81 -0.41 -12.21; Si -3.72 -0.40 -12.24; Si 1.92 -3.72 -12.21; Si -1.85 -3.73 -12.24; Si 1.93 -0.65 12.87; Si -0.14 2.77 12.90; Co 1.85 0.65 -13.18; Si -1.99 -0.61 13.20; Co -1.81 0.64 -13.23; Si 0.02 -3.90 12.89; Co 0.04 -2.62 -13.25; Co 3.81 -2.61 -12.74; Si 3.56 2.55 12.89; Si -3.91 2.80 12.87; Co 0.11 3.97 -13.17; Si 5.42 -0.73 12.86; Co -3.70 -2.60 -13.25; Co -5.54 0.56 -13.18"}, "run_times": ["relaxations with the learned potential PET-MAD, which propose the guest's sites, 3 runs (96 to 189 atoms): 52 to 392 s each on 16 vCPUs (AMD EPYC, Intel Xeon).", "r²SCAN relaxation, 17 runs (96 to 189 atoms): 70 to 2,071 s each on 8 vCPUs (AMD EPYC, Intel Xeon).", "r²SCAN single point, with a search for lower electronic states, in the DFT code, 2 runs (96 atoms): 462 to 477 s each on 8 vCPUs (AMD EPYC).", "PBEsol stresses of the perfect crystal, for its lattice, in the DFT code (3 atoms): 6 s on 16 vCPUs (AMD EPYC).", "PBEsol single point, with a search for lower electronic states, in the DFT code, 2 runs (96 atoms): 275 to 311 s each on 8 vCPUs (AMD EPYC).", "RPBE stresses of the perfect crystal, for its lattice, in the DFT code (3 atoms): 6 s on 16 vCPUs (AMD EPYC).", "RPBE single point, with a search for lower electronic states, in the DFT code, 2 runs (96 atoms): 225 to 267 s each on 8 vCPUs (AMD EPYC, Intel Xeon).", "r²SCAN single point, with a search for lower electronic states, in the DFT code, 7 runs (189 atoms): 69 to 684 s each on one H200.", "r²SCAN single point, with a search for lower electronic states, in the DFT code, 3 runs (189 atoms): 70 to 251 s each on one H100.", "PBEsol single point, with a search for lower electronic states, in the DFT code, 4 runs (189 atoms): 41 to 44 s each on one H200.", "RPBE single point, with a search for lower electronic states, in the DFT code, 4 runs (189 atoms): 30 to 46 s each on one H200.", "r²SCAN relaxation, 3 runs (189 atoms): 17 to 29 s each on one H200.", "r²SCAN relaxation, 5 runs (189 atoms): 19 to 29 s each on one H100.", "PBEsol single point, with a search for lower electronic states, in the DFT code (189 atoms): 59 s on one H100.", "RPBE single point, with a search for lower electronic states, in the DFT code (189 atoms): 51 s on one H100."]}